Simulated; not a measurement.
{"formula": "Ba2Pb3O8", "space_group": "C2/m", "property": "elastic stiffness", "method": {"name": "r²SCAN, from the stresses under strains of about 1% with the atoms relaxed, at 0 K", "program": "dft", "known_error": "In our tests of r²SCAN on semiconductors and insulators without moments, the bulk modulus was typically 6% from the measured one (167 crystals), and the shear modulus 4%, mostly too high (57)."}, "notes": ["The constants are the independent ones, in Voigt's notation, with x along a and y in the plane of a and b.", "The first three moduli are a polycrystal's, as Hill's means of Reuss's and Voigt's bounds, and they give the sound speeds and the Debye temperature. The hydrostatic bulk modulus is a single crystal's, in the limit of zero pressure. The minimum conductivity is Cahill's estimate of what vibrations alone would carry in the same solid fully disordered, at high temperature, and isn't the crystal's.", "An elastically stable crystal can still have unstable vibrations.", "The values leave out spin–orbit coupling.", "The remaining notes are on the crystal's structure and ground state.", "The gap in r²SCAN is typically 20 to 30% too narrow, by our tests."], "structure": {"cell": {"a": 12.706, "b": 6.807, "c": 5.705, "beta": 110.6}, "sites": [["Ba", "4i", 0.2824, 0, 0.8349], ["Pb", "2a", 0, 0, 0], ["Pb", "4h", 0, 0.2601, 0.5], ["O", "4i", 0.0961, 0, 0.408], ["O", "4i", 0.3917, 0, 0.5236], ["O", "8j", 0.1002, 0.2168, 0.8908]], "relaxed_in": "r²SCAN", "starting_structure": "a calculated one from the Alexandria database"}, "values": {"bulk_modulus_GPa": 87.2, "shear_modulus_GPa": 27.8, "young_modulus_GPa": 75.3, "poisson_ratio": 0.36, "elastically_stable": true, "elastic_constants_GPa": {"C11": 116, "C12": 50.1, "C13": 65.6, "C22": 144, "C23": 86.6, "C33": 136, "C44": 33.0, "C55": 40.5, "C66": 13.4, "C15": -2.1, "C25": -2.4, "C35": -8.5, "C46": -1.3}, "density_g_per_cm3": 7.37, "hydrostatic_bulk_modulus_GPa": 85.6, "bulk_modulus_bounds_GPa": [85.6, 88.9], "shear_modulus_bounds_GPa": [25.3, 30.3], "universal_anisotropy_index": 1.0, "bulk_over_shear_modulus": 3.14, "young_moduli_along_x_y_z_GPa": [83.4, 87.6, 70.1], "linear_compressibilities_along_x_y_z_per_TPa": [5.77, 3.53, 2.38], "longitudinal_sound_speed_km_per_s": 4.11, "transverse_sound_speed_km_per_s": 1.94, "mean_sound_speed_km_per_s": 2.19, "debye_temperature_K": 249, "minimum_lattice_thermal_conductivity_W_per_m_K": 0.65}, "ground_state": {"method": "r²SCAN", "program": "dft", "energy_above_hull_meV_per_atom": 2, "magnetic_order": "none"}, "run_times": {"this_property": ["r²SCAN relaxation in a fixed cell for the elastic constants, 9 runs (13 atoms, 105 k-points): from 31 s (4 steps) to 97 s (5 steps) on 4 vCPUs, summing to 7.9 min."]}}